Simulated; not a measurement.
{"formula": "MgPd4Zn5", "space_group": "P4/mmm", "property": "Bader charges", "method": {"name": "r²SCAN, with Bader's analysis of the density", "program": "our DFT code", "known_error": "In our tests on over 100 crystals, our DFT code's and VASP's mean charges of an element differed by 0.01 e in the median, and by about 0.3 e at most, in perchlorates, where our DFT code's match a calculation with all the electrons."}, "notes": ["Sites are numbered by element in the order of the structure's list, and are given only where an element's atoms differ by 0.05 e or more.", "A Bader charge is not an oxidation state: in a salt it's usually smaller, and in an alloy it also counts how the atoms share the space.", "Our own script averages the atoms' charges, and gives any maximum of the density on a bond between two like atoms of a non-metal or metalloid to those atoms.", "Electrons between the atoms, as in an electride, count as an atom's unless the density has a maximum there."], "values": {"mean_charges_e": {"Mg": 1.54, "Pd": -0.53, "Zn": 0.12}, "charges_of_unlike_sites_e": {"Pd1": -0.59, "Pd2": -0.47, "Zn1": 0.48, "Zn2": -0.42, "Zn3": 0.47}, "mean_basin_volumes_Å3": {"Mg": 6.1, "Pd": 17.2, "Zn": 14.0}}, "structure": {"cell": {"a": 3.1, "c": 15.077}, "sites": [["Mg", "1a", 0, 0, 0], ["Pd", "2g", 0, 0, 0.2074], ["Pd", "2g", 0, 0, 0.4031], ["Zn", "1d", 0.5, 0.5, 0.5], ["Zn", "2h", 0.5, 0.5, 0.1144], ["Zn", "2h", 0.5, 0.5, 0.3054]], "relaxed_in": "r²SCAN", "starting_structure": "a calculated one from the Alexandria database"}, "ground_state": {"method": "r²SCAN", "program": "our DFT code", "energy_above_hull_meV_per_atom": 55, "magnetic_order": "none"}, "run_times": {"this_property": ["Our DFT code, r²SCAN single point with Bader charges (10 atoms, 676 k-points): 30 s on 4 vCPUs (AMD EPYC)."]}}